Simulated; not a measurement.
{"formula": "La2Rh2Zn3", "space_group": "C2/m", "property": "optical response and colour of a metal", "method": {"name": "r²SCAN", "program": "dft", "known_error": "In our tests on 21 metals, its reflectance near 633 nm missed the measured one by 4 percentage points in the median, but by 19 to 28 in copper, TiN and AuAl₂, and in an earlier test by 38 in VN."}, "notes": ["The spectrum is that of independent particles, without local fields or spin–orbit coupling. The free electrons' damping isn't calculated, but taken as 0.1 eV. The transitions between bands are smeared by 0.1 eV, and their lifetimes, which would smooth peaks and dips, are left out.", "A reflectance is a flat surface's at normal incidence, and the colour is that of its mirror reflection in daylight. They and ε are means over polarisations. The film is free-standing and has that mean ε, and the sunlight is AM1.5G. The sphere is far smaller than the wavelength, and a value for a range is a mean over photon energy.", "r²SCAN misplaces the f levels of La, so the transitions from or to them are unreliable.", "The lowest plasmon is taken as the first energy at which ε₁ rises through zero with an ε₂ under 2, or under 5 if that zero is sharp. The strongest peak of energy loss can lie far higher. Over 8 eV ε₁ often grazes zero, so the plasmon can be many eV wide, and another zero could have counted. Its energy hasn't been tested against measurement."], "values": {"unscreened_plasma_energy_of_free_electrons_eV": 3.35, "least_unscreened_plasma_energy_over_polarisations_eV": 2.78, "polarisation_of_plasmon_and_onset": "in the direction in which the crystal conducts best", "lowest_plasmon_eV": 12.46, "interband_onset_eV": null, "reflectance_percent": {"450 nm": 50, "550 nm": 52, "633 nm": 52, "650 nm": 52}, "permittivity_at_633_nm": {"ε1": 2.4, "ε2": 18}, "interband_ε2": {"0.5 eV": 42, "0.75 eV": 35, "1 eV": 36, "1.25 eV": 29, "1.5 eV": 21, "2 eV": 17, "3 eV": 15, "5 eV": 7.7}, "colour_CIELAB": {"L*": 77, "a*": 0, "b*": 2, "C*": 2}, "sunlight_absorbed_by_an_opaque_piece_percent": 45, "daylight_through_a_10_nm_film_percent": 25, "width_of_hyperbolic_range_eV": 0.0, "absorption_of_a_small_sphere_in_water_um2_per_um3": {"400 to 700 nm": 15, "700 to 1350 nm": 5.2}, "mean_interband_ε2_from_800_to_2500_nm": 32}, "structure": {"cell": {"a": 9.937, "b": 4.081, "c": 7.572, "beta": 113.38}, "sites": [["La", "4i", 0.3608, 0, 0.2403], ["Rh", "4i", 0.3729, 0, 0.8019], ["Zn", "2a", 0, 0, 0], ["Zn", "4i", 0.1487, 0, 0.4449]], "relaxed_in": "r²SCAN", "starting_structure": "a calculated one from the Alexandria database"}, "ground_state": {"method": "r²SCAN", "program": "dft", "energy_above_hull_meV_per_atom": 26, "magnetic_order": "none"}, "notes_on_the_results": {"notes": ["The free electrons' plasma energy is 3.35 eV (4.0 along b, 3.2 perpendicular to the bc plane and 2.8 along c). The plasmon is given for light polarised in the direction in which the crystal conducts best. That polarisation's ε₁ first rises through zero at 0.67 eV, but with an ε₂ of 54 that is too damped to count as a plasmon. The lowest zero that is sharp, or has little loss, is the plasmon at 12.46 eV.", "For light polarised in the direction in which the crystal conducts best, the ε₂ of the transitions between bands is already over 1 at 0.3 eV, the lowest energy that is looked at, so no onset is given. A clear window, in which it stays under 1 just above the plasmon, is looked for only where the plasmon lies under 5 eV.", "At 633 nm, by axis, ε is −7.8 + 17i along b, 4.4 + 16i at 6° from c and 11 + 20i nearly perpendicular to the bc plane. Depending on the polarisation, the reflectance runs from 46 to 62%, a contrast of 16 points.", "The absorption of a small sphere of it in water has no strong, clear peak between 0.5 and 5 eV, but rises to 66 μm² per μm³ by 5 eV. The sphere's plasmon needs ε₁ near −3.5 and a small ε₂.", "From 0.92 eV to 3.10 eV, ε₁ is negative for one polarisation and positive for another, and that is the widest of several such stretches. But to count as hyperbolic it has to be larger in size than ε₂ in both, and no such range is 0.05 eV wide. Within that stretch it comes nearest at 2.00 eV, where ε is −7.5 + 16i along b and 11 + 20i nearly perpendicular to the bc plane."]}, "run_times": {"this_property": ["r²SCAN single point with independent-particle optics (7 atoms, 432 k-points, 216-point k-mesh for the optics, 122 bands, k·p interpolation between the k-points): 90 s on 4 vCPUs (AMD EPYC)."]}}